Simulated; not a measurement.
{"formula": "BiP2O7", "space_group": "P2_1", "property": "band gap", "method": {"name": "HSE06, without phonons or spin–orbit coupling, but for the values that name the coupling", "program": "dft", "known_error": "In our tests HSE06 closed several narrow gaps, of up to 0.3 eV, and an optical one of 0.75 eV. A zero can also be false where the real crystal has a lower symmetry."}, "notes": ["The calculation keeps the crystal's symmetry, so it could miss a gap that needs orbitals or charges to order, or atoms to pair."], "caution": "The crystal's structure or ground state is in some doubt; see the notes after the results.", "structure": {"cell": {"a": 5.111, "b": 8.579, "c": 7.375, "beta": 110.13}, "sites": [["Bi", "2a", 0.2164, 0, 0.225], ["P", "2a", 0.2012, 0.7319, 0.5982], ["P", "2a", 0.4072, 0.3166, 0.017], ["O", "2a", 0.059, 0.2004, 0.3502], ["O", "2a", 0.1103, 0.8298, 0.4159], ["O", "2a", 0.2167, 0.4579, -0.0276], ["O", "2a", 0.2586, 0.1605, -0.0017], ["O", "2a", 0.3576, 0.584, 0.5855], ["O", "2a", 0.3998, 0.8098, 0.1014], ["O", "2a", 0.4058, 0.8422, 0.7611]], "relaxed_in": "r²SCAN", "starting_structure": "a calculated one from the Materials Project"}, "values": {"band_gap_eV": 0.0, "band_gap_with_spin_orbit_eV": 0.0}, "ground_state": {"method": "r²SCAN", "program": "dft", "energy_above_hull_meV_per_atom": 109, "band_gap_eV": 0.0, "band_gap_with_spin_orbit_eV": 0.0, "magnetic_order": "none"}, "notes_on_the_results": {"notes": ["The valence and conduction bands overlap, by at least 0.35 eV.", "When HSE06 is made self-consistent with spin–orbit coupling, any gap is still under 0.05 eV.", "The remaining notes are on the crystal's structure and ground state.", "By the formula's charges, its Bi has a partly filled s shell, so in the real crystal those ions may split into two valences and open a gap. In our tests BaBiO₃, SrBiO₃ and BiO₂ were metals with one Bi site, but had gaps in lower forms with two."]}, "run_times": {"this_property": ["HSE06 single point with band energies (20 atoms, 48 k-points, bands at 8 k-points): 65 s on 16 vCPUs (AMD EPYC).", "HSE06+SOC single point with band energies (20 atoms, 48 k-points, bands at 1 k-point): 2.8 min on 32 vCPUs (AMD EPYC).", "Together these used 1.8 vCPU-hours."]}}